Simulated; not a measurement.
{"formula": "Rb3Fe2H9", "space_group": "P6_3/mmc", "property": "relaxed structure and formation energy", "method": {"name": "r²SCAN", "program": "dft", "known_error": "On compounds other than oxides and halides in our tests, it missed measured formation enthalpies by 0.06 eV per atom and volumes by 1.6% on average. Its competing phases and elements may have used any of our builds. Put on one zero, their energies agreed within 0.13 meV per atom in nine of ten, but about one magnetic run in fifty ended in another state."}, "notes": ["A learned potential took the relaxation's first steps, and DFT finished it. No distortion of lower symmetry was looked for, except any that an order of spins or orbitals brings, so the crystal may be unstable against one.", "The hull is built from a list of measured and predicted phases of these elements, in the same method. Most of those were relaxed by a learned potential and then loosely by DFT, which in a few left the potential's cell as it was.", "In our tests the cohesive energies of 22 transition metals missed by 0.4 eV per atom on average, and a compound carries its elements' errors in proportion.", "The formation energy leaves out zero-point energy, which matters with so much hydrogen.", "A label such as Rb1 counts that element's sites, in the structure's order.", "The formation energy is relative to bcc Rb, ferromagnetic bcc Fe and H₂ molecules.", "Our list of phases has no other structure of this formula, so none was compared.", "Its gap is called direct or indirect in the zone of the magnetic cell, which is twice as large as the crystal's primitive cell and folds its bands.", "r²SCAN can choose the wrong magnetic order, or give one to a crystal that really has none."], "caution": "Some of these results are doubtful; see the notes after them.", "values": {"formation_energy_eV_per_atom": -0.133, "energy_above_hull_meV_per_atom": 0, "cohesive_energy_eV_per_atom": 2.46, "band_gap_eV": 0.88, "gap_is_direct": true, "least_direct_gap_eV": 0.88, "density_g_per_cm3": 2.93, "volume_Å3_per_atom": 15.27, "magnetic_order": "antiferromagnetic", "kind_of_order_is_decided_in_this_method": false, "net_moment_μB_per_formula_unit": 0.0, "dimensions_of_bonding": 3, "is_polar": false, "nearest_neighbours_Å": {"Fe–H": 1.56, "Rb–H": 2.94}, "neighbours": {"Rb1": "12 H (6 at 2.96 and 6 at 3.00 Å)", "Rb2": "12 H (3 at 2.94, 6 at 3.02 and 3 at 3.14 Å) [distorted RbH₁₂ cuboctahedron]", "Fe": "6 H (3 at 1.56 and 3 at 1.70 Å) and 1 Fe at 2.13 Å [FeH₆ octahedron, angles 85 to 94°]", "H1": "2 Fe at 1.70 Å (78° apart) and 4 Rb (2 at 3.00 and 2 at 3.14 Å)", "H2": "1 Fe at 1.56 Å and 4 Rb (1 at 2.94, 1 at 2.96 and 2 at 3.02 Å)"}, "shortest_distances_of_other_pairs_Å": {"Rb–Fe": 3.59}, "lowest_mixture_of_other_formulas": [{"formula": "Rb3FeH6", "space_group": "Fm-3m", "share_of_atoms": 0.714, "formation_energy_eV_per_atom": -0.178, "structure_is_from": "Alexandria"}, {"formula": "H2", "share_of_atoms": 0.214}, {"formula": "Fe", "share_of_atoms": 0.071}], "energy_above_that_mixture_meV_per_atom": -5}, "structure": {"cell": {"a": 5.94, "c": 13.989}, "sites": [["Rb", "2b", 0, 0, 0.25], ["Rb", "4f", "1/3", "2/3", 0.0835], ["Fe", "4f", "1/3", "2/3", 0.6738], ["H", "6h", 0.5379, 0.0758, 0.25], ["H", "12k", 0.2123, 0.4246, 0.607]], "relaxed_in": "r²SCAN", "before_relaxation": {"source": "a guess, made by putting other elements into another crystal's structure, and relaxing or resizing it with learned potentials", "space_group": "P6_3/mmc", "cell": {"a": 5.955, "c": 14.359}, "sites": [["Rb", "2b", 0, 0, 0.25], ["Rb", "4f", "1/3", "2/3", 0.0803], ["Fe", "4f", "1/3", "2/3", 0.6733], ["H", "6h", 0.5411, 0.0822, 0.25], ["H", "12k", 0.2141, 0.4282, 0.607]]}}, "notes_on_the_results": {"notes": ["Through its 6 H, Fe shares a face with 1 Fe. That count leaves out Rb.", "The relaxed crystal is itself among the listed phases, one built by analogy with a form of Rb₃Al₂H₉.", "The magnetic order is undecided, since the lowest states are too close to rank with confidence.", "In its magnetic order, a distortion shifts atoms by up to 0.06 Å, which is averaged out in the structure that is given.", "Without a U, the gap in r²SCAN of a compound with moments on an open d shell can be several times too narrow."]}, "run_times": {"relaxation_and_ground_state": ["The learned potential PET-OMat, first guess at the structure, which DFT may not use (28 atoms): 12 s on 4 vCPUs (AMD EPYC).", "r²SCAN single point (28 atoms, 32 k-points, spin-polarised): 63 s on 4 vCPUs (Intel Xeon).", "r²SCAN single point, 11 runs (spin-polarised): from 13 s (28 atoms, 108 k-points, light settings) to 3.5 min (56 atoms, 54 k-points, light settings) on 16 vCPUs, summing to 10 min.", "r²SCAN relaxation (28 atoms, 147 k-points, spin-polarised, 5 steps): 61 s on 16 vCPUs (AMD EPYC).", "r²SCAN single point (28 atoms, 108 k-points, light settings): 18 s on 4 vCPUs (Intel Xeon).", "r²SCAN single point, 11 runs (56 atoms, spin-polarised): from 12 s (54 k-points, light settings) to 73 s (48 k-points) on 16 vCPUs, summing to 5.6 min.", "r²SCAN relaxation, 3 runs (56 atoms, 45 k-points, spin-polarised): from 26 s (6 steps) to 2.5 min (15 steps) on 16 vCPUs, summing to 3.5 min.", "r²SCAN single point with band energies, 3 runs (56 atoms, 48 k-points, spin-polarised): from 62 s (bands at 61 k-points) to 2.0 min (bands at 66 k-points) on 16 vCPUs, summing to 4.2 min.", "Together these used 6.6 vCPU-hours."]}}